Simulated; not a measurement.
{"formula": "LiAlSi", "space_group": "F-43m", "property": "orbital make-up of the electronic states", "method": {"name": "r²SCAN, with Löwdin's projections of the states", "program": "our DFT code", "known_error": "In our tests on 61 crystals, our DFT code and VASP agreed within 0.05 eV on a centre and 1 point on a share nine times in ten, but another choice of orbitals often changes a share by 10 to 60% of itself, and typically moves a centre by 0.1 eV, or by 0.3 for an early metal's d and 0.7 for a metal's p."}, "notes": ["Our DFT code projects the states on free atoms' orbitals, made orthogonal by Löwdin's method, and our own script averages over energy, so counts and shares are approximate.", "A shell's centre is the mean energy of the middle 80% of its filled states, over all its element's atoms, and its marks are the means around their 10% and 90% points. Its count includes its share of the bonds, so a formally empty shell has one too.", "Energies are from the valence-band top, and states are counted down to −17 eV. A shell may have gaps between its marks, so its centre is a mean and needn't be a level. Weight in a distant band can pull a mark far out, and the centre too.", "The shares of the highest filled and the lowest empty state are means over any states that are degenerate with them. Those within 0.3 eV can differ, since a flatter band nearby can outweigh that state."], "caution": "Some of these results are doubtful; see the notes after them.", "values": {"filled_shells": {"Al 3p": {"electrons_per_atom": 2.1, "centre_eV": -3.95, "lower_mark_eV": -8.8, "upper_mark_eV": -1.5}, "Si 3p": {"electrons_per_atom": 3.5, "centre_eV": -2.96, "lower_mark_eV": -5.6, "upper_mark_eV": -1.1}}, "shares_within_0.3_eV_of_the_valence_band_top_percent": {"Si 3p": 81, "Al 3p": 15, "the rest": 4}, "shares_within_0.3_eV_of_the_conduction_band_bottom_percent": {"Al 3p": 52, "Si 3p": 3, "the rest": 45}, "shares_of_the_highest_filled_state_percent": {"Si 3p": 86, "Al 3p": 11, "the rest": 3}, "shares_of_the_lowest_empty_state_percent": {"Al 3p": 54, "the rest": 46}}, "structure": {"cell": {"a": 5.918}, "sites": [["Li", "4a", 0, 0, 0], ["Al", "4b", 0.5, 0.5, 0.5], ["Si", "4c", 0.25, 0.25, 0.25]], "relaxed_in": "r²SCAN", "starting_structure": "a measured one from the Crystallography Open Database"}, "ground_state": {"method": "r²SCAN", "program": "our DFT code", "energy_above_hull_meV_per_atom": 0, "magnetic_order": "none"}, "notes_on_the_results": {"notes": ["The rest of the states lies in shells that aren't named, such as most elements' outer s, or in no orbital, as between the atoms. At the conduction-band bottom it is so large that the named shells are a poor description. Most metals' empty p shells aren't projected on, so their neighbours' counts and shares take in part of that weight.", "The remaining notes are on the crystal's structure and ground state.", "In r²SCAN, a gap as narrow as this crystal's is often half the real one, or less."]}, "run_times": {"this_property": ["Our DFT code, r²SCAN single point with density of states (3 atoms, 9×9×9 k-mesh, 16×16×16 k-mesh for the density of states): 3 s on 4 vCPUs (AMD EPYC)."]}}